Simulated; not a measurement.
{"formula": "FeF6", "space_group": "C2/c", "property": "band gap and magnetic moments under pressure", "method": {"name": "r²SCAN+U+rVV10 (U = 2.5 eV on Fe), from cells of slightly less and more volume with the shape and atoms relaxed, at 0 K", "program": "dft", "known_error": "In our tests of r²SCAN on nine mostly stiff crystals without moments, the gap's dE/d ln V was on average 1.0 eV from the measured one and its dE/dP 7 meV per GPa, though a soft crystal's error per GPa can be many times that, and those tests say nothing of a magnet's slopes."}, "notes": ["Its molecules, chains or layers are only weakly bound to one another, so the modulus, and any slope per GPa, is rough.", "The remaining notes are on the crystal's structure and ground state.", "In our tests on five chlorides and bromides, the gap in r²SCAN with a U was up to 1.5 eV too narrow. We have tested no fluoride, whose gap may be several eV too narrow.", "r²SCAN+U+rVV10 can choose the wrong magnetic order, or give one to a crystal that really has none."], "caution": "Some of these results are doubtful; see the notes after them.", "structure": {"cell": {"a": 2.997, "b": 9.318, "c": 13.974, "beta": 102.87}, "sites": [["Fe", "4c", 0.25, 0.25, 0], ["F", "8f", 0.0478, 0.0457, 0.7033], ["F", "8f", 0.2382, 0.372, 0.4635], ["F", "8f", 0.1286, 0.3248, 0.8855]], "relaxed_in": "r²SCAN+U+rVV10 (U = 2.5 eV on Fe)", "starting_structure": "a calculated one from the Materials Project"}, "values": {"gap_slope_with_pressure_meV_per_GPa": null, "gap_slope_with_log_volume_eV": null, "least_direct_gap_slope_with_log_volume_eV": 0.97, "log_moment_slope_with_log_volume": 0.01, "hydrostatic_bulk_modulus_GPa": 6.7}, "ground_state": {"method": "r²SCAN+U+rVV10", "program": "dft", "energy_above_hull_meV_per_atom": 59, "band_gap_eV": 1.23, "magnetic_order": "ferromagnetic", "kind_of_order_is_decided_in_this_method": false}, "notes_on_the_results": {"notes": ["With 2% less and more volume (steps of 0.02 in ln V), and the shape and atoms relaxed, in the same magnetic order, the pressure changes by +0.11 and −0.16 GPa, which is a bulk modulus of 6.7 GPa. Each 1% of volume changes a by −0.01%, b by −0.21% and c by 1.03%, and the angles too.", "The r²SCAN+U+rVV10 gap changes by −30 meV when squeezed and by +21 meV when stretched. Those make no single slope. The squeezed side alone gives a dE/d ln V of 1.50 eV and the stretched side 1.05, and neither counts as a result.", "The least direct gap changes by −23 meV when squeezed and by +16 meV when stretched, so its dE/d ln V is 0.97 eV and its dE/dP is −145.3 meV per GPa.", "The integral of the spin density's size, which is 0.61 μB per atom, changes by −0.03% when squeezed and by +0.02% when stretched, so d ln m/d ln V is 0.01. The net moment doesn't change.", "A small strain leads to a lower energy, so the structure may be unstable, and these results are for it with its symmetry kept.", "A slope of under 1 eV in the volume is within the method's error, so even its sign is unsure.", "The remaining notes are on the crystal's structure and ground state.", "The magnetic order is undecided, since the lowest states are too close to rank with confidence."]}, "run_times": {"this_property": ["r²SCAN+U+rVV10 relaxation in a fixed cell, 9 runs (14 atoms, 216 k-points, spin-polarised): from 14 s (1 step) to 43 s (5 steps) on 16 vCPUs (AMD EPYC), summing to 4.5 min.", "r²SCAN+U+rVV10 single point with band energies, 3 runs (14 atoms, 216 k-points, bands at 47 k-points, spin-polarised): 14 to 18 s each on 16 vCPUs (AMD EPYC), summing to 48 s.", "Together these used 86 vCPU-minutes."]}}